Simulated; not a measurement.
{"material": "ScPdZn", "space_group": "Cmcm (63)", "method": "Plane-wave PAW DFT in our DFT code, on a perfect, fully ordered crystal, which may really be disordered, or stable only at another pressure or temperature. The main method, r²SCAN, relaxed it at 0 K within its space group, and searched its primitive cell for a lower electronic or magnetic state. Its Fermi surface is in r²SCAN, PBEsol, LAK (the meta-GGA of Lebeda, Aschebrock and Kümmel), HSE06 and r²SCAN with spin–orbit coupling, all from that structure and any moments, with no further search. Spin–orbit coupling is left out unless it's named. The interpolated bands were cut into sheets at a row of energies, for a thermal mean at 295 K, and Chambers's formula was summed over the electrons' semiclassical orbits on them, without magnetic breakdown. Except in any section on phonons, the scattering isn't calculated. Every state is assumed to have either the same mean free path λ or the same relaxation time, whose size then cancels from the weak-field Hall coefficient. In r²SCAN, PBEsol, LAK, HSE06 and r²SCAN with spin–orbit coupling the sheets are the program's coarser ones, since the run with the usual ones failed. The Hall tensors for assumed scattering in r²SCAN, PBEsol, LAK, HSE06 and r²SCAN with spin–orbit coupling, at 295 K, and any bands' parts of them, come instead from further runs, in which our own code summed the weak-field limit of Chambers's formula over the sheets' triangles, with no orbits. Those sheets were cut at the usual accuracy.", "definitions": "The Hall tensor R is that of E = (R B) × J, and is negative for electrons. Its mean is a third of its trace. The Hall density is 1/|eR|, from that mean, and counts the carriers only for a single round pocket. ρλ is the resistivity times an equal path, and its mean is that of the mean conductivity. The Hall mobility is the size of the mean R over the mean resistivity, so in an anisotropic metal it mixes directions. It's left out where the anisotropy is extreme, or puts it above the mobility for every choice of axes. The ballistic conductance is per area of the named plane. x lies along a, y in the plane of a and b, and z at right angles to both.", "tests": "Our tests, as shares of a Hall tensor's largest component (or of 0.5e-10 m³/C, if that is more), for assumed scattering: in the main method, finer meshes and sheets moved about 4,000 metals' tensors at 0 K by a median 0.3%, about one in 100 by over 10%, and the worst by 56%. Our own sum over the triangles stands in for the orbits where the usual sheets failed, where ρλ differs over tenfold between directions, or where the tensors at 0 and 295 K lie very far apart. In PBEsol, VASP with BoltzTraP2 repeated 131 cells of up to 8 atoms within a median 2.5% for equal paths and 5% for equal times, though a tenth were over about 20% off, and the worst 73%. The finer settings moved the mean transverse magnetoresistance at 100 T nm by a median 0.3% of itself and up to 20%, where it's over 0.001%. HSE06's k-mesh is twice as coarse as the others', and neither it nor the phonons' meshes were tested.", "lab_check": "Our Hall coefficients missed their lab check, which was fixed beforehand for equal paths. In 15 nonmagnetic compounds at room temperature, two of them silicides and none an aluminide, the main method's differed from the measured ones by a median 59%, with one sign wrong, and 5 of 14 elements' signs were wrong too. For equal times the compounds' differed by 57%, with no sign wrong. With the phonons' own scattering they differed by 39%, with no sign wrong, in the 14 that gave a value. Most of the measurements are of films or were read off figures, and three doubtful ones were left out. Other studies of three of our worst misses, which we looked for only afterwards, differ from those used by up to tenfold and lie nearer to ours, so these figures may overstate our errors up to twofold.", "doubts": ["Some of these results are doubtful; see the notes after them."], "with_the_phonons'_scattering": "Its phonons weren't calculated, so its stability is unchecked too.", "Hall_coefficient_at_295_K_for_assumed_scattering_1e-10_m3_C": {"r²SCAN": {"equal_mean_free_paths": {"field along a": 0.224, "field along b": 0.441, "field along c": -0.064, "mean": 0.2}, "equal_relaxation_times": {"field along a": 0.044, "field along b": -0.266, "field along c": -0.625, "mean": -0.283}}, "PBEsol": {"equal_mean_free_paths": {"field along a": -0.162, "field along b": 0.617, "field along c": -0.17, "mean": 0.095}, "equal_relaxation_times": {"field along a": -0.378, "field along b": -0.155, "field along c": -0.607, "mean": -0.38}}, "LAK": {"equal_mean_free_paths": {"field along a": 0.737, "field along b": 0.716, "field along c": 0.143, "mean": 0.532}, "equal_relaxation_times": {"field along a": -0.304, "field along b": -0.388, "field along c": -0.66, "mean": -0.451}}, "HSE06": {"equal_mean_free_paths": {"field along a": 0.648, "field along b": 0.249, "field along c": 0.327, "mean": 0.408}, "equal_relaxation_times": {"field along a": 0.511, "field along b": -0.438, "field along c": -0.566, "mean": -0.164}}, "r²SCAN with spin–orbit coupling": {"equal_mean_free_paths": {"field along a": 0.126, "field along b": 0.138, "field along c": -0.039, "mean": 0.075}, "equal_relaxation_times": {"field along a": -0.228, "field along b": -0.479, "field along c": -0.666, "mean": -0.458}}}, "its_mean_for_equal_paths": {"sign": "All 5 methods with a value have it positive, though they share that assumption.", "range_across_methods_1e-10_m3_C": 0.457, "as_percent_of_their_mean_size": 170.0, "equal_times_give_the_opposite_sign_in": ["r²SCAN", "PBEsol", "LAK", "HSE06", "r²SCAN with spin–orbit coupling"]}, "by_band_in_r²SCAN_for_equal_paths": {"about": "The bands near the Fermi level, upwards in energy, but for those with next to no part. Two that a screw axis sticks together on a face of the zone count as one.", "bands": [{"percent_of_the_conductivity": 6.4, "part_of_the_mean_Hall_coefficient_1e-10_m3_C": 0.812}, {"percent_of_the_conductivity": 92.7, "part_of_the_mean_Hall_coefficient_1e-10_m3_C": -0.326}, {"percent_of_the_conductivity": 0.9, "part_of_the_mean_Hall_coefficient_1e-10_m3_C": -0.286}]}, "magnetoresistance": {"about": "The rise of the resistivity in a field, in % and to no finer than 0.001, for equal paths. It depends only on the field times the path. A mean is over fields and currents along x, y and z. These values have no lab check.", "transverse_mean": {"r²SCAN": {"100 T nm": 2.3, "1000 T nm": 42.0}, "PBEsol": {"100 T nm": 2.4, "1000 T nm": 44.0}, "LAK": {"100 T nm": 2.3, "1000 T nm": 42.0}, "HSE06": {"100 T nm": 1.9, "1000 T nm": 37.0}, "r²SCAN with spin–orbit coupling": {"100 T nm": 2.6, "1000 T nm": 48.0}}, "longitudinal_mean": {"r²SCAN": {"100 T nm": 1.0, "1000 T nm": 20.0}, "PBEsol": {"100 T nm": 1.1, "1000 T nm": 20.0}, "LAK": {"100 T nm": 1.1, "1000 T nm": 20.0}, "HSE06": {"100 T nm": 1.0, "1000 T nm": 19.0}, "r²SCAN with spin–orbit coupling": {"100 T nm": 0.89, "1000 T nm": 17.0}}, "in_r²SCAN_at_100_T_nm": {"field along x": {"current along x": 1.0, "current along y": 4.0, "current along z": 1.4}, "field along y": {"current along x": 2.3, "current along y": 1.2, "current along z": 1.3}, "field along z": {"current along x": 1.8, "current along y": 3.1, "current along z": 0.88}}}, "Fermi_surface": {"r²SCAN": {"rho_lambda_1e-16_ohm_m2": {"along a": 10.3, "along b": 13.3, "along c": 14.1, "mean": 12.4}, "mean_speed_1e5_m_s": 5.97, "ballistic_conductance_1e15_S_m2": {"(001)": 0.595, "(100)": 0.677, "(010)": 0.563, "(110)": 0.671, "(101)": 0.614, "(011)": 0.563, "(111)": 0.624}}, "PBEsol": {"rho_lambda_1e-16_ohm_m2": {"along a": 10.3, "along b": 13.7, "along c": 13.9, "mean": 12.4}, "mean_speed_1e5_m_s": 5.57, "ballistic_conductance_1e15_S_m2": {"(001)": 0.595, "(100)": 0.674, "(010)": 0.553, "(110)": 0.666, "(101)": 0.615, "(011)": 0.565, "(111)": 0.623}}, "LAK": {"rho_lambda_1e-16_ohm_m2": {"along a": 10.3, "along b": 12.8, "along c": 14.1, "mean": 12.2}, "mean_speed_1e5_m_s": 6.06, "ballistic_conductance_1e15_S_m2": {"(001)": 0.6, "(100)": 0.68, "(010)": 0.58, "(110)": 0.675, "(101)": 0.615, "(011)": 0.57, "(111)": 0.627}}, "HSE06": {"rho_lambda_1e-16_ohm_m2": {"along a": 10.1, "along b": 13.0, "along c": 14.7, "mean": 12.3}, "mean_speed_1e5_m_s": 7.08, "ballistic_conductance_1e15_S_m2": {"(001)": 0.591, "(100)": 0.691, "(010)": 0.571, "(110)": 0.68, "(101)": 0.616, "(011)": 0.556, "(111)": 0.626}}, "r²SCAN with spin–orbit coupling": {"rho_lambda_1e-16_ohm_m2": {"along a": 10.5, "along b": 13.6, "along c": 14.3, "mean": 12.6}, "mean_speed_1e5_m_s": 5.91, "ballistic_conductance_1e15_S_m2": {"(001)": 0.585, "(100)": 0.662, "(010)": 0.554, "(110)": 0.656, "(101)": 0.603, "(011)": 0.553, "(111)": 0.611}}}, "at_0_K": {"Hall_coefficient_1e-10_m3_C": {"r²SCAN": {"equal_mean_free_paths": {"field along a": 0.147, "field along b": 0.078, "field along c": -0.189, "mean": 0.012}, "equal_relaxation_times": {"field along a": 0.234, "field along b": -0.434, "field along c": -0.673, "mean": -0.291}}}, "largest_change_of_a_component_with_finer_meshes_and_sheets_in_r²SCAN": {"equal_mean_free_paths": {"1e-10_m3_C": 0.001, "percent_of_the_largest_component": 0.3}, "equal_relaxation_times": {"1e-10_m3_C": 0.002, "percent_of_the_largest_component": 0.3}}}, "copper_calculated_likewise": {"Hall_coefficient_at_295_K_1e-10_m3_C": {"with_the_phonons'_scattering": {"r²SCAN": -0.399, "PBEsol": -0.389, "RPBE": -0.477}, "equal_mean_free_paths": {"r²SCAN": -0.357, "PBEsol": -0.358, "LAK": -0.35, "HSE06": -0.375}, "equal_relaxation_times": {"r²SCAN": -0.452, "PBEsol": -0.453, "LAK": -0.444, "HSE06": -0.472}}, "transverse_magnetoresistance_at_100_T_nm_percent": {"r²SCAN": 0.027, "PBEsol": 0.027, "LAK": 0.027, "HSE06": 0.028}}, "structure_in_r²SCAN": {"conventional_cell": {"lengths_A": [4.2824, 9.1092, 5.2447], "angles_deg": [90.0, 90.0, 90.0]}, "primitive_vectors_A": [[2.1412, -4.5546, 0.0], [2.1412, 4.5546, 0.0], [0.0, 0.0, 5.2447]], "fractional_sites": [["Sc", 0.707, 0.293, 0.25], ["Sc", 0.293, 0.707, 0.75], ["Pd", 0.4038, 0.5962, 0.25], ["Pd", 0.5962, 0.4038, 0.75], ["Zn", 0.0, 0.0, 0.0], ["Zn", 0.0, 0.0, 0.5]]}, "notes_on_the_results": {"doubts": ["In HSE06 the program warned of a possible lower state, with a gap or unpaired spins, though true metals can get that warning too. None was searched for.", "The mean Hall coefficient's sign depends on the scattering: r²SCAN's for equal paths is the opposite of that for equal times, and so may be wrong.", "In r²SCAN its bands' parts of the mean Hall coefficient for equal paths nearly cancel, so unequal scattering could change even its sign.", "In r²SCAN the Hall tensor's terms change sharply with energy, which our row of energies may not resolve, so at 295 K it may be 10% off or more."]}, "run_times": ["r²SCAN relaxation of the crystal, with a search for lower electronic states, in our DFT code (6 atoms): 80 s on 32 vCPUs (AMD EPYC).", "r²SCAN Fermi sheets at 295 K, with their orbits in a magnetic field, in our DFT code, in which at least one calculation stopped for want of memory: 41 s on 16 vCPUs (AMD EPYC).", "r²SCAN Fermi sheets at 295 K, with their orbits in a magnetic field, in our DFT code (6 atoms): 105 s on 16 vCPUs (Intel Xeon).", "r²SCAN Fermi sheets at 0 K, with their orbits in a magnetic field, in our DFT code, 2 runs (6 atoms): 42 to 117 s each on 16 vCPUs (Intel Xeon).", "PBEsol Fermi sheets at 295 K, with their orbits in a magnetic field, in our DFT code, in which at least one calculation stopped for want of memory: 98 s on 16 vCPUs (Intel Xeon).", "PBEsol Fermi sheets at 295 K, with their orbits in a magnetic field, in our DFT code (6 atoms): 36 s on 16 vCPUs (Intel Xeon).", "LAK Fermi sheets at 295 K, with their orbits in a magnetic field, in our DFT code, in which at least one calculation stopped for want of memory: 146 s on 16 vCPUs (Intel Xeon).", "LAK Fermi sheets at 295 K, with their orbits in a magnetic field, in our DFT code (6 atoms): 51 s on 16 vCPUs (AMD EPYC).", "HSE06 Fermi sheets at 295 K, with their orbits in a magnetic field, in our DFT code, in which at least one calculation stopped for want of memory: 292 s on 16 vCPUs (Intel Xeon).", "HSE06 Fermi sheets at 295 K, with their orbits in a magnetic field, in our DFT code (6 atoms): 43 s on 16 vCPUs (AMD EPYC).", "r²SCAN with spin–orbit coupling Fermi sheets at 295 K, with their orbits in a magnetic field, in our DFT code, in which at least one calculation stopped for want of memory: 428 s on 16 vCPUs (Intel Xeon).", "r²SCAN with spin–orbit coupling Fermi sheets at 295 K, with their orbits in a magnetic field, in our DFT code (6 atoms): 132 s on 16 vCPUs (Intel Xeon).", "r²SCAN Fermi sheets at 295 K, for the sum over their triangles, in our DFT code (6 atoms): 843 s on 16 vCPUs (Intel Xeon).", "PBEsol Fermi sheets at 295 K, for the sum over their triangles, in our DFT code (6 atoms): 402 s on 16 vCPUs (Intel Xeon).", "LAK Fermi sheets at 295 K, for the sum over their triangles, in our DFT code (6 atoms): 768 s on 16 vCPUs (Intel Xeon).", "HSE06 Fermi sheets at 295 K, for the sum over their triangles, in our DFT code (6 atoms): 473 s on 16 vCPUs (AMD EPYC).", "r²SCAN with spin–orbit coupling Fermi sheets at 295 K, for the sum over their triangles, in our DFT code (6 atoms): 838 s on 16 vCPUs (AMD EPYC)."]}